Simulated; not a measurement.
{"formula": "Mg14VZn", "space_group": "P-6m2", "property": "electric field gradients and quadrupole couplings", "method": {"name": "r²SCAN", "program": "dft", "known_error": "In our tests on 74 crystals, none a known magnet or with a U, 83 quadrupole couplings lay typically 10% from the measured ones, but small ones can be far off, and in four salts with nearly degenerate d orbitals Fe's Mössbauer splittings were mostly 1.6 to 3 times too large."}, "notes": ["The gradients are those of the magnetic state, whose order, uneven filling of the orbitals or slight distortion can give a site a gradient or an asymmetry that the structure's symmetry forbids.", "The remaining notes are on the crystal's structure and ground state.", "r²SCAN can give a metal moments that are too large, or that the real one lacks, and can choose the wrong order."], "caution": "Some of these results are doubtful; see the notes after them.", "structure": {"cell": {"a": 6.273, "c": 10.006}, "sites": [["Mg", "2g", 0, 0, 0.2487], ["Mg", "3j", 0.8322, 0.1678, 0], ["Mg", "3k", 0.8343, 0.1657, 0.5], ["Mg", "6n", 0.4954, 0.5046, 0.2512], ["V", "1c", "1/3", "2/3", 0], ["Zn", "1d", "1/3", "2/3", 0.5]], "relaxed_in": "r²SCAN", "starting_structure": "a calculated one from the Alexandria database"}, "values": {"sites": null}, "ground_state": {"method": "r²SCAN", "program": "dft", "energy_above_hull_meV_per_atom": 56, "magnetic_order": "antiferromagnetic"}, "notes_on_the_results": {"notes": ["The gradients are for atoms at rest. Vzz is the tensor's principal value of largest size, in 10²¹ V/m², and η its asymmetry. C_Q is the size of eQVzz/h, for ⁵¹V, which has spin 7/2 and Q = −52 mb (Stone, IAEA, INDC(NDS)-0833, 2021). A site's number counts its element's sites in the structure's order. None is given as a value, since a gradient at V didn't settle.", "The gradient at V didn't settle, since its Vzz of about +0.33 changes by 0.17 on a coarser mesh of k-points.", "Vzz at other sites: Mg1 −0.07, Mg2 −0.84, Mg3 −0.40 to −0.37 (with η = 0.84, so of unsure sign), Mg4 −0.46, Zn −0.43. Vzz at Zn is unsure, since it changes much with the k-points.", "At another element's site that isn't called unsure, a coarser mesh of k-points may change the gradient by up to a quarter, or by 0.04 × 10²¹ V/m² where it is small.", "The remaining notes are on the crystal's structure and ground state.", "A non-collinear magnetic order, of which none was calculated, is likely to be lower.", "In its magnetic order, a distortion strains the crystal by up to 0.2% and shifts atoms by up to 0.02 Å, which is averaged out in the structure that is given."]}, "run_times": {"this_property": ["r²SCAN single point with electric field gradients, 2 runs (32 atoms, spin-polarised): 71 s (160 k-points) and 73 s (80 k-points) on 16 vCPUs (AMD EPYC)."]}}